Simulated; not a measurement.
{"formula": "GdPb3", "space_group": "Pm-3m", "property": "magnetic ground state among collinear orders", "method": {"name": "r²SCAN", "program": "dft", "known_error": "On compounds whose moments are Gd's in our tests, it told rightly whether a magnet has a net moment or is an antiferromagnet in 74 of 88, and gave a net moment to 14 of the 68 antiferromagnets. Its competing phases and elements may have used one too. Put on one zero, their energies agreed within 0.13 meV per atom in nine of ten, but about one magnetic run in fifty ended in another state."}, "notes": ["The moments are spins alone, and a site's is that within a sphere whose radius is about 0.4 of its atom's shortest bond.", "The values with spin–orbit coupling rest on a further run, with no atom moved and the spins started along c. All the others leave it out.", "r²SCAN can choose the wrong magnetic order in a metal."], "caution": "Some of these results are doubtful; see the notes after them.", "values": {"magnetic_order": "antiferromagnetic", "kind_of_order_is_decided_in_this_method": true, "net_moment_μB_per_formula_unit": 0.0, "site_moments_μB": {"Gd": [7.18, -7.18]}, "with_spin_orbit": {"sizes_of_spin_moments_μB": {"Gd": 7.16}}, "without_it_on_the_same_k_points": {"sizes_of_spin_moments_μB": {"Gd": 7.17}}, "list_of_orders": [{"order": "the ground state's order (spins opposed in 2/3 of the Gd–Gd pairs at 4.87 Å)", "energy_meV_per_magnetic_atom": -17.8}, {"order": "spins opposed in 1/3 of the Gd–Gd pairs at 4.87 Å", "energy_meV_per_magnetic_atom": -15.4}, {"order": "spins opposed in all of the Gd–Gd pairs at 4.87 Å", "energy_meV_per_magnetic_atom": -4.1}, {"order": "parallel spins", "energy_meV_per_magnetic_atom": 0}]}, "structure": {"cell": {"a": 4.866}, "sites": [["Gd", "1a", 0, 0, 0], ["Pb", "3c", 0, 0.5, 0.5]], "relaxed_in": "r²SCAN", "starting_structure": "a measured one from the Crystallography Open Database"}, "ground_state": {"method": "r²SCAN", "program": "dft", "energy_above_hull_meV_per_atom": 3}, "notes_on_the_results": {"notes": ["By their coarse meshes of k-points, the list's energies can be several meV off.", "Spins are opposed in 2/3 of the Gd–Gd pairs at 4.87 Å and in 2/3 at 6.88 Å. The spins form alternating (110) layers, 3.4 Å apart.", "This is the lowest state found from four collinear starts. The list's distances and energies, per Gd, are from rougher runs with fewer k-points, on the structure relaxed from parallel spins. With the full k-points, and relaxed only where that promised a gain, this state lies 19.1 meV per Gd below parallel spins. Relaxing this order promised next to no gain, so its structure is the one to which the parallel start relaxed."]}}